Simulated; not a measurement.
{"formula": "CaLa2FeO6", "space_group": "C2/m", "property": "band gap and magnetic moments under pressure", "method": {"name": "r²SCAN+U (U = 2.5 eV on Fe), from cells of slightly less and more volume with the shape and atoms relaxed, at 0 K", "program": "dft", "known_error": "In our tests of r²SCAN on nine mostly stiff crystals without moments, the gap's dE/d ln V was on average 1.0 eV from the measured one and its dE/dP 7 meV per GPa, though a soft crystal's error per GPa can be many times that, and those tests say nothing of a magnet's slopes."}, "notes": ["The remaining notes are on the crystal's structure and ground state.", "In our tests on oxides, the gap in r²SCAN with a U missed measured ones by 0.5 eV on average, and was about as often too wide as too narrow.", "r²SCAN+U can choose the wrong magnetic order, or give one to a crystal that really has none."], "values": {"gap_slope_with_pressure_meV_per_GPa": -15.6, "gap_slope_with_log_volume_eV": 2.01, "least_direct_gap_slope_with_log_volume_eV": 1.38, "log_moment_slope_with_log_volume": 0.22, "hydrostatic_bulk_modulus_GPa": 129}, "structure": {"cell": {"a": 9.909, "b": 5.538, "c": 5.704, "beta": 121.24}, "sites": [["Ca", "2a", 0, 0, 0], ["La", "4i", 0.2426, 0, 0.7312], ["Fe", "2d", 0, 0.5, 0.5], ["O", "4i", 0.2621, 0, 0.1514], ["O", "8j", 0.0621, 0.2654, 0.3408]], "relaxed_in": "r²SCAN+U (U = 2.5 eV on Fe)", "starting_structure": "a calculated one from the Materials Project"}, "ground_state": {"method": "r²SCAN+U", "program": "dft", "energy_above_hull_meV_per_atom": 71, "band_gap_eV": 1.03, "magnetic_order": "antiferromagnetic"}, "notes_on_the_results": {"notes": ["With 2% less and more volume (steps of 0.02 in ln V), and the shape and atoms relaxed, in the same magnetic order, the pressure changes by +2.71 and −2.44 GPa, which is a bulk modulus of 129 GPa. Each 1% of volume changes a by 0.36%, b by 0.32% and c by 0.16%, and the angles too.", "The r²SCAN+U gap changes by −41 meV when squeezed and by +40 meV when stretched, so dE/d ln V is 2.01 eV and dE/dP is −15.6 meV per GPa.", "The least direct gap changes by −28 meV when squeezed and by +27 meV when stretched, so its dE/d ln V is 1.38 eV and its dE/dP is −10.7 meV per GPa.", "The integral of the spin density's size, which is 0.44 μB per atom, changes by −0.44% when squeezed and by +0.44% when stretched, so d ln m/d ln V is 0.22.", "The remaining notes are on the crystal's structure and ground state.", "The crystal's relaxation began in space group P-1 with 10 atoms in the primitive cell, and ended within 0.03 Å of the higher symmetry of space group C2/m."]}, "run_times": {"this_property": ["r²SCAN+U relaxation in a fixed cell, 11 runs (20 atoms, 150 k-points, spin-polarised): from 27 s (1 step) to 68 s (5 steps) on 16 vCPUs (AMD EPYC), summing to 9.3 min.", "r²SCAN+U single point with band energies, 3 runs (20 atoms, 150 k-points, spin-polarised): from 32 s (bands at 85 k-points) to 38 s (bands at 84 k-points) on 16 vCPUs (AMD EPYC), summing to 1.8 min.", "Together these used 3.0 vCPU-hours."]}}